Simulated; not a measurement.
{"material": "P6/mmm ScB₂(0001) on P-3m1 Co₂AlSi₂(11-20)", "family": "joints between two conductors", "design": {"substrate": "Co2AlSi2", "film": "ScB2", "fit": 1}, "method": "One abrupt interface between two stoichiometric slabs in vacuum, at 0 K, with the film strained to the substrate. Indices are on the axes of each space group's standard setting. Each crystal was relaxed beforehand in r²SCAN+rVV10 in VASP. The learned potential PET-MAD ranked its faces and endings, and with D3 chose the arrangement, and but for magnetic metals and some other magnets set the film's thinning and inner displacements and each slab's far face, which DFT holds as they are. r²SCAN+rVV10 in our DFT code (PAW, 480 eV, dipole correction) relaxed up to 6 Å on each side of the interface, and the same atoms of each slab alone, for up to three pairs of endings. The values are those of the pair with the highest work of separation less the cost of its two cuts, which is the potential's less what the bare slabs gain in DFT.", "check_against_measurements": {"summary": "The works were compared with published values for 30 pairs. The 6 pairs of solid elements, whose values rest on estimated surface energies, were 0.27 J/m² off (root mean square), but the 24 of a metal on a carbide, nitride or boride, mostly measured as liquid drops and then raised by 28% (the median by which the solid metals' calculated surface energies exceed their liquids' measured surface tensions), were 1.3 J/m² too high on average, and their differences hardly beat predicting none (1.15 against 1.26 J/m²). The work functions of 41 faces, nearly all of elements, were 0.31 eV off, and 0.11 eV too low on average. Works between other compounds, and the distance, are unchecked. About a fifth of the library was added after this comparison: most of its magnets, ordered alloys and semimetals, every crystal of over 24 atoms, and those with Pr, Nd or a noble gas.", "properties": {"work of separation": {"bar": "missed, with an error in a change of 1.18 J/m², against a bar of 0.45 and 1.44 for predicting no change", "least_change_taken_as_resolved": "1.45 J/m²"}, "contact potential": {"bar": "missed, with an error in a change of 0.41 eV, against a bar of 0.30 and 0.82 for predicting no change", "least_change_taken_as_resolved": "0.45 eV"}}}, "warnings": ["Nothing tests how far the two crystals would react in time, or whether this interface could be grown. Other faces, endings or oxygen contents can give very different values."], "substrate": {"formula": "Co2AlSi2", "space_group": "P-3m1", "lattice_lengths_A": [3.884, 3.884, 4.58], "face": "(11-20)", "cells_in_the_ending": 1, "outer_planes_before_relaxing": "Co₂AlSi₂, Co₂AlSi₂ at 1.9 Å", "on_the_relaxed_bare_face": "each element's outermost atom lies at a depth of 0.0 Å for Al, 0.2 Å for Co and 0.2 Å for Si", "bare_work_function_eV": 5.02}, "film": {"formula": "ScB2", "space_group": "P6/mmm", "lattice_lengths_A": [3.143, 3.143, 3.53], "face": "(0001)", "cells_in_the_ending": 1, "outer_planes_before_relaxing": "B₂, Sc at 1.8 Å", "on_the_relaxed_bare_face": "each element's outermost atom lies at a depth of 0.0 Å for B and 1.6 Å for Sc", "note": "The lattice lengths are the unstrained crystal's, and the bare levels the strained film's.", "bare_work_function_eV": 5.73}, "fit": "11 cells of ScB₂(0001) on 3 of Co₂AlSi₂(11-20), with [5-4-10] along [1-101], in 92.4 Å² and 222 atoms; the film is strained by +0.6% and −2.4% in the plane and +0.4% along its normal", "values": {"work_of_separation_J_per_m2": 4.33, "shortest_distance_across_A": 2.07, "contact_potential_eV": 0.72}, "standard_errors": {}, "definitions": {"work_of_separation_J_per_m2": "The energy to part the interface into two relaxed slabs, with the film still strained.", "shortest_distance_across_A": "The shortest distance between an atom of the substrate and one of the film.", "contact_potential_eV": "The film's work function less the substrate's, on the bare faces that join."}, "search": ["the learned potential PET-MAD, with D3's dispersion, relaxed 32 placings of 2 pairs of endings, and has a work of separation of 4.45 J/m² for this one", "Co₂AlSi₂ ends, before relaxing and in one cell of its face, in Co₂AlSi₂, Co₂AlSi₂ at 1.9 Å", "ScB₂ ends, before relaxing and in one cell of its face, in B₂, Sc at 1.8 Å"], "other_endings": ["in the same DFT with ScB₂ ending in Sc, B₂ at 1.8 Å, which ranks 0.82 J/m² behind: contact potential −0.99 eV and work of separation 3.54 J/m², with a bare work function of 4.03 eV for ScB₂ and Sc–Co nearest across (its joined cell's furthest atom, of Si, moved 0.18 Å)"], "bonding": "shortest distance across 2.07 Å (B–Co, the film's atom first); contacts within 1.17 times their covalent radii and 0.7 Å of both atoms' shortest: B–Co 20.6 per nm² at 2.07–2.44 Å, B–Al 6.5 per nm² at 2.08–2.30 Å, B–Si 10.8 per nm² at 2.11–2.27 Å", "structure": {"cell_A": [[4.58, 6.727, 0.0], [-9.161, 6.727, 0.0], [0.0, 0.0, 38.4]], "symbols": "Co Co Al Si Si Co Co Al Si Si Co Co Al Si Si Co Co Al Si Si Co Co Al Si Si Co Co Al Si Si Co Co Al Si Si Co Co Al Si Si Co Co Al Si Si Co Co Al Si Si Co Co Al Si Si Co Co Al Si Si Co Co Al Si Si Co Co Al Si Si Co Co Al Si Si Co Co Al Si Si Co Co Al Si Si Co Co Al Si Si Sc B B Sc B B Sc B B Sc B B Sc B B Sc B B Sc B B Sc B B Sc B B Sc B B Sc B B Sc B B Sc B B Sc B B Sc B B Sc B B Sc B B Sc B B Sc B B Sc B B Sc B B Sc B B Sc B B Sc B B Sc B B Sc B B Sc B B Sc B B Sc B B Sc B B Sc B B Sc B B Sc B B Sc B B Sc B B Sc B B Sc B B Sc B B Sc B B Sc B B Sc B B Sc B B Sc B B Sc B B", "substrate_atoms": 90, "positions_from_the_learned_potential_A": [[-0.7, 7.83, 7.4], [-3.88, 12.35, 7.4], [-4.57, 10.09, 7.2], [-2.96, 7.79, 7.41], [-6.19, 5.67, 7.41], [-5.33, 4.46, 9.3], [-3.83, 8.99, 9.3], [-0.0, 0.0, 9.31], [-3.0, 11.21, 9.24], [-1.58, 8.97, 9.23], [-0.74, 7.85, 11.24], [-3.84, 12.33, 11.23], [-4.58, 10.09, 11.23], [-2.99, 7.86, 11.21], [-6.17, 5.59, 11.21], [-5.31, 4.48, 13.22], [-3.84, 8.96, 13.17], [4.55, 6.72, 13.15], [-2.98, 11.2, 13.12], [-1.59, 8.97, 13.17], [-0.75, 7.85, 15.19], [-3.77, 12.36, 15.14], [-4.59, 10.14, 15.05], [-3.02, 7.85, 15.09], [-6.15, 5.66, 14.99], [-5.19, 4.55, 17.52], [-3.9, 9.06, 16.94], [-4.67, 6.86, 17.07], [-2.89, 11.12, 16.86], [-1.66, 8.94, 16.97], [-5.28, 7.83, 7.4], [0.7, 5.63, 7.4], [0.01, 3.36, 7.2], [-7.55, 7.79, 7.41], [2.97, 5.67, 7.41], [-5.33, 11.19, 9.3], [0.75, 2.26, 9.3], [-0.0, 6.73, 9.31], [1.58, 4.48, 9.24], [-6.16, 8.97, 9.23], [-5.32, 7.85, 11.24], [0.74, 5.61, 11.23], [-0.0, 3.36, 11.23], [-7.57, 7.86, 11.21], [2.99, 5.59, 11.21], [-5.32, 11.23, 13.17], [0.73, 2.23, 13.17], [-0.01, 6.74, 13.17], [1.59, 4.5, 13.15], [-6.17, 8.99, 13.1], [-5.38, 7.87, 15.11], [0.76, 5.59, 15.11], [0.06, 3.31, 15.08], [-7.56, 7.79, 14.92], [3.02, 5.63, 15.09], [-5.3, 11.29, 17.09], [0.83, 2.37, 17.67], [-8.99, 6.77, 17.04], [1.59, 4.55, 16.93], [-6.21, 9.11, 16.85], [-0.7, 1.11, 7.4], [-3.88, 5.63, 7.4], [-4.57, 3.36, 7.2], [1.62, 7.79, 7.41], [-1.61, 5.67, 7.41], [-0.75, 4.46, 9.3], [0.75, 8.99, 9.3], [-4.58, 6.73, 9.31], [-3.0, 4.48, 9.24], [-1.58, 2.25, 9.23], [-0.74, 1.12, 11.24], [-3.84, 5.61, 11.23], [-4.58, 3.36, 11.23], [1.59, 7.86, 11.21], [-1.59, 5.59, 11.21], [-0.75, 4.49, 13.17], [0.74, 8.97, 13.21], [-4.54, 6.73, 13.17], [-2.99, 4.47, 13.16], [-1.6, 2.24, 13.15], [-0.7, 1.09, 15.16], [-3.88, 5.61, 15.23], [-4.6, 3.38, 15.18], [1.59, 7.82, 15.09], [-1.6, 5.59, 15.05], [-0.71, 4.36, 16.9], [0.78, 8.92, 17.05], [-0.17, 6.63, 17.08], [-2.9, 4.41, 16.92], [-1.58, 2.26, 16.9], [-0.05, 8.39, 31.2], [-3.93, 3.29, 29.48], [-1.16, 9.81, 29.48], [-0.04, 8.39, 27.69], [-3.93, 3.29, 25.93], [-1.15, 9.82, 25.93], [-0.04, 8.39, 24.16], [-3.93, 3.29, 22.41], [-1.16, 9.81, 22.4], [-0.01, 8.39, 20.66], [-3.89, 3.29, 18.9], [-1.11, 9.77, 18.93], [-5.04, 4.72, 31.2], [-4.35, 6.35, 29.48], [-6.15, 6.14, 29.48], [-5.04, 4.72, 27.69], [-4.34, 6.35, 25.93], [-6.15, 6.15, 25.93], [-5.04, 4.72, 24.16], [-4.35, 6.35, 22.4], [-6.15, 6.14, 22.39], [-5.05, 4.7, 20.63], [-4.37, 6.32, 19.05], [-6.13, 6.15, 18.85], [-2.54, 6.56, 31.2], [-1.85, 8.19, 29.48], [-3.65, 7.98, 29.48], [-2.54, 6.56, 27.69], [-1.84, 8.19, 25.93], [-3.65, 7.98, 25.93], [-2.54, 6.56, 24.16], [-1.85, 8.18, 22.39], [-3.65, 7.98, 22.39], [-2.54, 6.56, 20.62], [-1.84, 8.15, 18.9], [-3.66, 7.95, 18.8], [-7.96, 5.95, 31.2], [-7.26, 7.57, 29.48], [0.09, 0.64, 29.48], [-7.95, 5.95, 27.69], [-7.26, 7.57, 25.93], [0.1, 0.64, 25.93], [-7.95, 5.94, 24.16], [-7.26, 7.57, 22.4], [0.1, 0.64, 22.4], [-7.94, 5.93, 20.64], [-7.27, 7.55, 18.86], [0.13, 0.66, 19.03], [-5.46, 7.78, 31.2], [-4.76, 9.41, 29.48], [-6.57, 9.2, 29.48], [-5.46, 7.78, 27.69], [-4.76, 9.41, 25.93], [-6.57, 9.2, 25.93], [-5.45, 7.78, 24.16], [-4.76, 9.41, 22.39], [-6.57, 9.21, 22.4], [-5.46, 7.79, 20.64], [-4.83, 9.41, 18.77], [-6.63, 9.18, 18.98], [-2.96, 9.62, 31.2], [-2.26, 11.24, 29.48], [-4.07, 11.04, 29.48], [-2.96, 9.62, 27.69], [-2.26, 11.24, 25.93], [-4.07, 11.04, 25.93], [-2.96, 9.61, 24.16], [-2.26, 11.23, 22.4], [-4.07, 11.03, 22.39], [-2.98, 9.6, 20.6], [-2.23, 11.25, 18.9], [-4.03, 11.05, 18.78], [2.87, 7.17, 31.2], [-1.02, 2.07, 29.48], [1.76, 8.59, 29.48], [2.87, 7.17, 27.69], [-1.01, 2.07, 25.93], [1.76, 8.59, 25.93], [2.87, 7.17, 24.16], [-1.01, 2.06, 22.4], [1.77, 8.59, 22.4], [2.85, 7.14, 20.61], [-0.97, 2.06, 18.95], [1.84, 8.59, 18.8], [0.79, 2.28, 31.2], [1.48, 3.9, 29.48], [-0.32, 3.7, 29.48], [0.79, 2.28, 27.69], [1.49, 3.91, 25.93], [-0.32, 3.7, 25.93], [0.79, 2.27, 24.16], [1.49, 3.91, 22.4], [-0.32, 3.7, 22.41], [0.78, 2.28, 20.65], [1.45, 3.9, 19.01], [-0.34, 3.72, 18.92], [-5.88, 10.84, 31.2], [-5.18, 12.47, 29.48], [2.18, 5.53, 29.48], [-5.87, 10.84, 27.69], [-5.18, 12.47, 25.93], [2.18, 5.54, 25.93], [-5.87, 10.84, 24.16], [-5.18, 12.47, 22.4], [2.19, 5.53, 22.39], [-5.85, 10.85, 20.61], [-5.15, 12.5, 18.86], [2.22, 5.52, 18.71], [-2.13, 3.5, 31.2], [-1.43, 5.13, 29.48], [-3.24, 4.92, 29.48], [-2.12, 3.5, 27.69], [-1.43, 5.13, 25.93], [-3.23, 4.92, 25.93], [-2.12, 3.5, 24.16], [-1.43, 5.13, 22.4], [-3.24, 4.92, 22.4], [-2.12, 3.5, 20.65], [-1.45, 5.16, 18.76], [-3.27, 4.94, 18.94], [0.37, 5.34, 31.2], [1.07, 6.96, 29.48], [-0.74, 6.76, 29.48], [0.37, 5.33, 27.69], [1.07, 6.96, 25.93], [-0.74, 6.76, 25.93], [0.37, 5.33, 24.16], [1.07, 6.96, 22.4], [-0.74, 6.76, 22.4], [0.38, 5.35, 20.64], [1.07, 7.01, 18.82], [-0.75, 6.77, 19.05]], "relaxed_positions_A": [[-0.7, 7.83, 7.4], [-3.88, 12.35, 7.4], [-4.57, 10.09, 7.2], [-2.96, 7.79, 7.41], [-6.19, 5.67, 7.41], [-5.33, 4.46, 9.3], [-3.83, 8.99, 9.3], [-0.0, 0.0, 9.31], [-3.0, 11.21, 9.24], [-1.58, 8.97, 9.23], [-0.74, 7.85, 11.24], [-3.84, 12.33, 11.23], [-4.58, 10.09, 11.23], [-2.99, 7.86, 11.21], [-6.17, 5.59, 11.21], [-5.31, 4.48, 13.21], [-3.84, 8.96, 13.17], [4.55, 6.72, 13.17], [-2.97, 11.19, 13.12], [-1.59, 8.96, 13.17], [-0.73, 7.87, 15.17], [-3.78, 12.33, 15.17], [-4.59, 10.11, 15.08], [-3.01, 7.85, 15.09], [-6.15, 5.64, 15.02], [-5.24, 4.51, 17.48], [-3.87, 9.02, 16.95], [-4.62, 6.82, 17.08], [-2.92, 11.11, 16.9], [-1.64, 8.93, 16.96], [-5.28, 7.83, 7.4], [0.7, 5.63, 7.4], [0.01, 3.36, 7.2], [-7.55, 7.79, 7.41], [2.97, 5.67, 7.41], [-5.33, 11.19, 9.3], [0.75, 2.26, 9.3], [-0.0, 6.73, 9.31], [1.58, 4.48, 9.24], [-6.16, 8.97, 9.23], [-5.32, 7.85, 11.24], [0.74, 5.61, 11.23], [-0.0, 3.36, 11.23], [-7.57, 7.86, 11.21], [2.99, 5.59, 11.21], [-5.31, 11.23, 13.19], [0.73, 2.23, 13.18], [0.01, 6.73, 13.18], [1.6, 4.5, 13.15], [-6.18, 8.98, 13.12], [-5.39, 7.86, 15.12], [0.77, 5.59, 15.12], [0.05, 3.32, 15.1], [-7.57, 7.79, 14.96], [3.02, 5.61, 15.1], [-5.29, 11.19, 17.21], [0.77, 2.35, 17.59], [-9.04, 6.73, 17.07], [1.61, 4.56, 16.94], [-6.19, 9.05, 16.88], [-0.7, 1.11, 7.4], [-3.88, 5.63, 7.4], [-4.57, 3.36, 7.2], [1.62, 7.79, 7.41], [-1.61, 5.67, 7.41], [-0.75, 4.46, 9.3], [0.75, 8.99, 9.3], [-4.58, 6.73, 9.31], [-3.0, 4.48, 9.24], [-1.58, 2.25, 9.23], [-0.74, 1.12, 11.24], [-3.84, 5.61, 11.23], [-4.58, 3.36, 11.23], [1.59, 7.86, 11.21], [-1.59, 5.59, 11.21], [-0.74, 4.49, 13.18], [0.74, 8.97, 13.2], [-4.56, 6.72, 13.17], [-2.99, 4.48, 13.16], [-1.6, 2.25, 13.15], [-0.69, 1.11, 15.22], [-3.88, 5.61, 15.22], [-4.58, 3.38, 15.17], [1.6, 7.84, 15.1], [-1.6, 5.6, 15.08], [-0.71, 4.39, 16.93], [0.73, 8.98, 17.11], [-0.07, 6.65, 17.06], [-2.91, 4.45, 16.95], [-1.61, 2.29, 16.94], [-0.06, 8.39, 31.2], [-3.95, 3.29, 29.48], [-1.17, 9.81, 29.48], [-0.06, 8.39, 27.69], [-3.94, 3.29, 25.93], [-1.17, 9.82, 25.93], [-0.06, 8.39, 24.16], [-3.95, 3.29, 22.41], [-1.17, 9.81, 22.4], [-0.02, 8.38, 20.63], [-3.91, 3.3, 18.94], [-1.12, 9.79, 18.94], [-5.06, 4.72, 31.2], [-4.36, 6.35, 29.48], [-6.17, 6.14, 29.48], [-5.06, 4.72, 27.69], [-4.36, 6.35, 25.93], [-6.17, 6.15, 25.93], [-5.06, 4.72, 24.16], [-4.36, 6.36, 22.4], [-6.17, 6.14, 22.4], [-5.07, 4.72, 20.64], [-4.39, 6.34, 19.1], [-6.15, 6.15, 18.88], [-2.56, 6.56, 31.2], [-1.87, 8.18, 29.48], [-3.67, 7.98, 29.48], [-2.56, 6.56, 27.69], [-1.86, 8.19, 25.93], [-3.67, 7.98, 25.93], [-2.56, 6.55, 24.16], [-1.86, 8.19, 22.39], [-3.67, 7.99, 22.4], [-2.56, 6.57, 20.6], [-1.87, 8.17, 18.91], [-3.7, 7.95, 18.86], [-7.97, 5.95, 31.2], [-7.28, 7.57, 29.48], [0.08, 0.64, 29.48], [-7.97, 5.95, 27.69], [-7.28, 7.57, 25.93], [0.08, 0.64, 25.93], [-7.97, 5.94, 24.16], [-7.27, 7.58, 22.41], [0.08, 0.64, 22.4], [-7.96, 5.93, 20.65], [-7.29, 7.55, 18.89], [0.1, 0.66, 19.06], [-5.48, 7.78, 31.2], [-4.78, 9.41, 29.48], [-6.59, 9.2, 29.48], [-5.47, 7.78, 27.69], [-4.78, 9.41, 25.93], [-6.58, 9.2, 25.93], [-5.47, 7.78, 24.16], [-4.78, 9.41, 22.39], [-6.58, 9.21, 22.4], [-5.49, 7.79, 20.64], [-4.84, 9.41, 18.8], [-6.65, 9.18, 18.98], [-2.98, 9.62, 31.2], [-2.28, 11.24, 29.48], [-4.09, 11.04, 29.48], [-2.97, 9.61, 27.69], [-2.28, 11.24, 25.93], [-4.08, 11.04, 25.93], [-2.97, 9.61, 24.16], [-2.28, 11.24, 22.4], [-4.09, 11.04, 22.39], [-2.98, 9.6, 20.6], [-2.23, 11.25, 18.93], [-4.04, 11.05, 18.85], [2.85, 7.17, 31.2], [-1.03, 2.07, 29.48], [1.74, 8.59, 29.48], [2.86, 7.17, 27.69], [-1.03, 2.07, 25.93], [1.74, 8.59, 25.93], [2.86, 7.17, 24.16], [-1.03, 2.07, 22.4], [1.75, 8.59, 22.4], [2.84, 7.15, 20.61], [-0.99, 2.07, 19.0], [1.81, 8.6, 18.85], [0.77, 2.28, 31.2], [1.47, 3.9, 29.48], [-0.34, 3.7, 29.48], [0.77, 2.28, 27.69], [1.47, 3.9, 25.93], [-0.34, 3.7, 25.93], [0.77, 2.27, 24.16], [1.47, 3.91, 22.4], [-0.34, 3.7, 22.41], [0.77, 2.27, 20.65], [1.4, 3.89, 18.99], [-0.37, 3.71, 18.95], [-5.89, 10.84, 31.2], [-5.2, 12.47, 29.48], [2.16, 5.53, 29.48], [-5.89, 10.84, 27.69], [-5.19, 12.47, 25.93], [2.16, 5.53, 25.93], [-5.89, 10.84, 24.16], [-5.19, 12.46, 22.4], [2.17, 5.53, 22.39], [-5.87, 10.85, 20.56], [-5.17, 12.5, 18.9], [2.16, 5.53, 18.79], [-2.15, 3.5, 31.2], [-1.45, 5.13, 29.48], [-3.25, 4.92, 29.48], [-2.14, 3.5, 27.69], [-1.45, 5.13, 25.93], [-3.25, 4.92, 25.93], [-2.14, 3.5, 24.16], [-1.45, 5.13, 22.4], [-3.25, 4.92, 22.4], [-2.14, 3.5, 20.66], [-1.48, 5.14, 18.82], [-3.29, 4.94, 18.99], [0.35, 5.33, 31.2], [1.05, 6.96, 29.48], [-0.76, 6.76, 29.48], [0.36, 5.33, 27.69], [1.05, 6.96, 25.93], [-0.75, 6.76, 25.93], [0.36, 5.33, 24.16], [1.06, 6.96, 22.4], [-0.76, 6.76, 22.4], [0.34, 5.35, 20.64], [1.08, 6.99, 18.89], [-0.78, 6.77, 19.03]], "largest_force_eV_per_A": 0.07}, "run_times": ["structure search with the learned potential PET-MAD and D3 (222 atoms): 399 s on 16 vCPUs (AMD EPYC).", "r²SCAN+rVV10 relaxation of a slab in our DFT code, 5 runs (90 to 222 atoms): 109 to 833 s each on 16 vCPUs (Intel Xeon).", "r²SCAN+rVV10 single point of a slab in our DFT code, 5 runs (90 to 222 atoms): 143 to 915 s each on 16 vCPUs (Intel Xeon)."]}